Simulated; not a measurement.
{"formula": "URuB4", "space_group": "Cmmm", "property": "Mössbauer parameters", "of": {"nucleus": "99Ru"}, "method": {"name": "r²SCAN", "program": "dft", "known_error": "In our tests its isomer shifts missed 11 measured ones by 0.06 mm/s on average, of a range of 1.9."}, "notes": ["The parameters are for atoms at rest. Velocities are for the γ ray of 89.4 keV. The coupling is eQVzz, for the excited level's tabulated quadrupole moment Q of +231 mb (Stone, IAEA, INDC(NDS)-0833, 2021).", "The hyperfine field rests on the calculated magnetic order, leaves out its orbital and dipolar parts, which can be as large, and isn't given as a value. In our tests on two oxides, with parallel spins, it was 0.9 and 2.9 times the measured one.", "The isomer shift is against Ru metal, from the density at the nucleus by a straight line that is fitted to the measured shifts of 11 sites. Four of those are complex ions, which we calculated in salts of our own choice. We haven't compared this nucleus's calculated couplings with measured ones.", "Spin–orbit coupling is left out, which can move the gradients at and beside U. In our tests it moved some heavy elements' by next to nothing, and Bi's in Bi₂Se₃ by over half.", "The gradients are those of the magnetic state, whose order, uneven filling of the orbitals or slight distortion can give a site a gradient or an asymmetry that the structure's symmetry forbids.", "The remaining notes are on the crystal's structure and ground state.", "A partly filled 5f shell has several states in r²SCAN, and a calculation can end in one that is up to 0.1 eV per atom above the lowest, with another gap and another ranking of the magnetic orders. In our tests, r²SCAN's volumes for metals with moments on uranium ran from 4% too small to 7% too large.", "DFT can miss strong correlation in the 5f bands of uranium, so the real states at the Fermi level may be quite different.", "r²SCAN can give a metal moments that are too large, or that the real one lacks, and can choose the wrong order."], "caution": "The crystal's structure or ground state is in some doubt; see the notes after the results.", "values": {"sites": {"Ru": {"isomer_shift_mm_per_s": -0.19, "quadrupole_coupling_mm_per_s": 0.17, "Vzz_1e21_V_per_m2": 2.18, "asymmetry": 0.62, "Vzz_axis": "along c", "contact_hyperfine_field_T": null}}}, "structure": {"cell": {"a": 7.338, "b": 9.428, "c": 3.54}, "sites": [["U", "4i", 0, 0.2004, 0], ["Ru", "4g", 0.3125, 0, 0], ["B", "4h", 0.1223, 0, 0.5], ["B", "4j", 0, 0.4081, 0.5], ["B", "8q", 0.2234, 0.3416, 0.5]], "relaxed_in": "r²SCAN", "starting_structure": "a calculated one from the Materials Project"}, "ground_state": {"method": "r²SCAN", "program": "dft", "energy_above_hull_meV_per_atom": 0, "magnetic_order": "antiferromagnetic"}, "notes_on_the_results": {"notes": ["At Ru the calculation gives a contact hyperfine field of size 1.2 T.", "By Löwdin's projections, Ru's d orbitals hold 7.02 electrons, and dxy + dx²−y² − (dxz + dyz)/2 − dz² is +0.14, with z along the axis of Vzz. These counts move charge from anions to cations, so they compare only between sites with like neighbours, and to about 0.03 electron. A positive imbalance makes Vzz more positive, but uneven p orbitals, which aren't counted, often outweigh it.", "The remaining notes are on the crystal's structure and ground state.", "The ground state's moments on uranium are the spins alone, without the orbital moments that spin–orbit coupling brings. The real moments on uranium, and their order, may be quite different, and in many such metals they vanish."]}, "run_times": {"this_property": ["r²SCAN single point with electric field gradients, 2 runs (24 atoms, spin-polarised): 68 s (378 k-points) and 2.2 min (792 k-points) on 16 vCPUs (AMD EPYC).", "r²SCAN single point (24 atoms, 432 k-points, spin-polarised): 2.5 min on 16 vCPUs (AMD EPYC).", "Together these used 94 vCPU-minutes."]}}